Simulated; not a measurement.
{"formula": "Nb2VMo3", "space_group": "P4/mmm", "property": "optical response and colour of a metal", "method": {"name": "r²SCAN", "program": "dft", "known_error": "In our tests on 21 metals, its reflectance near 633 nm missed the measured one by 4 percentage points in the median, but by 19 to 28 in copper, TiN and AuAl₂, and in an earlier test by 38 in VN."}, "notes": ["The spectrum is that of independent particles, without local fields or spin–orbit coupling. The free electrons' damping isn't calculated, but taken as 0.1 eV. The transitions between bands are smeared by 0.1 eV, and their lifetimes, which would smooth peaks and dips, are left out.", "A reflectance is a flat surface's at normal incidence, and the colour is that of its mirror reflection in daylight. They and ε are means over polarisations. The film is free-standing and has that mean ε, and the sunlight is AM1.5G. The sphere is far smaller than the wavelength, and a value for a range is a mean over photon energy.", "The lowest plasmon is taken as the first energy at which ε₁ rises through zero with an ε₂ under 2, or under 5 if that zero is sharp. The strongest peak of energy loss can lie far higher. Over 8 eV ε₁ often grazes zero, so the plasmon can be many eV wide, and another zero could have counted. Its energy hasn't been tested against measurement."], "values": {"unscreened_plasma_energy_of_free_electrons_eV": 7.69, "least_unscreened_plasma_energy_over_polarisations_eV": 7.01, "polarisation_of_plasmon_and_onset": "across c", "lowest_plasmon_eV": 11.23, "interband_onset_eV": null, "reflectance_percent": {"450 nm": 58, "550 nm": 59, "633 nm": 57, "650 nm": 58}, "permittivity_at_633_nm": {"ε1": -1.2, "ε2": 24}, "interband_ε2": {"0.5 eV": 61, "0.75 eV": 36, "1 eV": 31, "1.25 eV": 32, "1.5 eV": 30, "2 eV": 23, "3 eV": 20, "5 eV": 18}, "plasmonic_quality_−ε1/ε2_at_633_nm": 0.05, "colour_CIELAB": {"L*": 81, "a*": -2, "b*": 0, "C*": 2}, "sunlight_absorbed_by_an_opaque_piece_percent": 32, "daylight_through_a_10_nm_film_percent": 16, "width_of_hyperbolic_range_eV": 0.0, "absorption_of_a_small_sphere_in_water_um2_per_um3": {"400 to 700 nm": 11, "700 to 1350 nm": 3.8}, "mean_interband_ε2_from_800_to_2500_nm": 35}, "structure": {"cell": {"a": 3.169, "c": 9.503}, "sites": [["Nb", "2g", 0, 0, 0.3294], ["V", "1a", 0, 0, 0], ["Mo", "1d", 0.5, 0.5, 0.5], ["Mo", "2h", 0.5, 0.5, 0.1578]], "relaxed_in": "r²SCAN", "starting_structure": "a calculated one from the Alexandria database"}, "ground_state": {"method": "r²SCAN", "program": "dft", "energy_above_hull_meV_per_atom": 29, "magnetic_order": "none"}, "notes_on_the_results": {"notes": ["The free electrons' plasma energy is 7.69 eV (8.0 across c and 7.0 along c). The plasmon is given for light polarised across c, where the crystal conducts best. That polarisation's ε₁ first rises through zero at 2.03 eV, but with an ε₂ of 25 that is too damped to count as a plasmon. The lowest zero that is sharp, or has little loss, is the plasmon at 11.23 eV.", "Up to 8 eV, the mean ε₂ of the transitions between bands has local peaks of 27 at 2.3 eV and 25 at 4.0 eV. For light polarised across c, the ε₂ of the transitions between bands is already over 1 at 0.3 eV, the lowest energy that is looked at, so no onset is given. A clear window, in which it stays under 1 just above the plasmon, is looked for only where the plasmon lies under 5 eV.", "The absorption of a small sphere of it in water has no strong, clear peak between 0.5 and 5 eV, but rises to 25 μm² per μm³ by 5 eV. The sphere's plasmon needs ε₁ near −3.5 and a small ε₂.", "From 3.80 eV to 3.98 eV, ε₁ is negative for one polarisation and positive for another, and that is the widest of several such stretches. But to count as hyperbolic it has to be larger in size than ε₂ in both, and no such range is 0.05 eV wide. Within that stretch it comes nearest at 3.91 eV, where ε is 1.9 + 25i across c and −1.6 + 23i along c."]}, "run_times": {"this_property": ["r²SCAN single point with independent-particle optics (6 atoms, 588 k-points, 147-point k-mesh for the optics, 102 bands, k·p interpolation between the k-points): 73 s on 4 vCPUs (AMD EPYC)."]}}